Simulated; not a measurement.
{"formula": "Sr5TaN5", "space_group": "Pbcm", "property": "relaxed structure and formation energy", "method": {"name": "r²SCAN", "program": "dft", "known_error": "On compounds other than oxides and halides in our tests, it missed measured formation enthalpies by 0.06 eV per atom and volumes by 1.6% on average. Its competing phases and elements may have used any of our builds. Put on one zero, their energies agreed within 0.13 meV per atom in nine of ten, but about one magnetic run in fifty ended in another state."}, "notes": ["A learned potential took the relaxation's first steps, and DFT finished it. No distortion of lower symmetry was looked for, except any that an order of spins or orbitals brings, so the crystal may be unstable against one.", "The values with spin–orbit coupling rest on a further run, with no atom moved. All the others leave it out.", "The hull is built from a list of measured and predicted phases of these elements, in the same method. Most of those were relaxed by a learned potential and then loosely by DFT, which in a few left the potential's cell as it was.", "In our tests the cohesive energies of 22 transition metals missed by 0.4 eV per atom on average, and a compound carries its elements' errors in proportion.", "A label such as Sr1 counts that element's sites, in the structure's order.", "The formation energy is relative to fcc Sr (ferromagnetic in r²SCAN, unlike the real metal; the moments lower that metal by about 8 meV per Sr atom), bcc Ta and N₂ molecules.", "Our list of phases has no other structure of this formula, so none was compared.", "The gap in r²SCAN is typically 20 to 30% too narrow, by our tests."], "structure": {"cell": {"a": 6.455, "b": 17.897, "c": 7.287}, "sites": [["Sr", "4c", 0.0408, 0.25, 0], ["Sr", "4d", 0.1864, 0.0802, 0.25], ["Sr", "4d", 0.4955, 0.7346, 0.25], ["Sr", "8e", 0.2902, 0.5751, 0.0066], ["Ta", "4d", 0.2791, 0.4068, 0.25], ["N", "4d", 0.0021, 0.9484, 0.25], ["N", "4d", 0.1427, 0.676, 0.25], ["N", "4d", 0.4751, 0.4889, 0.25], ["N", "8e", 0.3517, 0.1539, 0.5321]], "relaxed_in": "r²SCAN", "before_relaxation": {"source": "a guess, made by putting other elements into another crystal's structure, and relaxing or resizing it with learned potentials", "space_group": "Pbcm", "cell": {"a": 6.461, "b": 17.914, "c": 7.279}, "sites": [["Sr", "4c", 0.0362, 0.25, 0], ["Sr", "4d", 0.1832, 0.0802, 0.25], ["Sr", "4d", 0.4995, 0.735, 0.25], ["Sr", "8e", 0.2935, 0.5749, 0.0057], ["Ta", "4d", 0.2751, 0.4069, 0.25], ["N", "4d", 0.0056, 0.9487, 0.25], ["N", "4d", 0.1476, 0.6753, 0.25], ["N", "4d", 0.4717, 0.4886, 0.25], ["N", "8e", 0.3462, 0.1542, 0.5321]]}}, "values": {"formation_energy_eV_per_atom": -1.134, "energy_above_hull_meV_per_atom": 0, "cohesive_energy_eV_per_atom": 4.85, "band_gap_eV": 1.51, "gap_is_direct": false, "least_direct_gap_eV": 1.53, "density_g_per_cm3": 5.44, "volume_Å3_per_atom": 19.13, "magnetic_order": "none", "formation_energy_with_spin_orbit_eV_per_atom": -1.134, "band_gap_with_spin_orbit_eV": 1.51, "least_direct_gap_with_spin_orbit_eV": 1.53, "dimensions_of_bonding": 3, "is_polar": false, "nearest_neighbours_Å": {"Ta–N": 1.94, "Sr–N": 2.51}, "neighbours": {"Sr1": "4 N (2 at 2.54 and 2 at 2.65 Å) [SrN₄, with angles of 82, 94, 125 and 129°]", "Sr2 and Sr3": "5 N at 2.51 to 2.74 Å", "Sr4": "6 N (5 at 2.64 to 2.72 and 1 at 3.44 Å), 1 Ta at 3.37 Å and 1 Sr at 3.42 Å [1 more N at 4.12 Å]", "Ta": "4 N (1 at 1.94, 1 at 1.96 and 2 at 1.98 Å) [TaN₄ tetrahedron, angles 105 to 115°]", "N1": "1 Ta at 1.96 Å and 5 Sr (1 at 2.64, 2 at 2.67 and 2 at 3.44 Å)", "N2": "6 Sr at 2.51 to 2.73 Å", "N3 and N4": "1 Ta at 1.94 to 1.98 Å and 5 Sr at 2.64 to 2.74 Å"}, "lowest_mixture_of_other_formulas": [{"formula": "Sr2TaN3", "space_group": "C2/c", "share_of_atoms": 0.545, "formation_energy_eV_per_atom": -1.357, "structure_is_from": "the Materials Project"}, {"formula": "Sr2N", "space_group": "R-3m", "share_of_atoms": 0.273, "formation_energy_eV_per_atom": -0.683, "structure_is_from": "the Materials Project"}, {"formula": "SrN", "space_group": "C2/m", "share_of_atoms": 0.182, "formation_energy_eV_per_atom": -0.679, "structure_is_from": "the Materials Project"}], "energy_above_that_mixture_meV_per_atom": -84}, "notes_on_the_results": {"notes": ["Through its 4 to 6 N, each Sr shares a face with 0 to 1 Sr, edges with 4 to 9 Sr and 0 to 2 Ta, and corners with 3 to 10 Sr (Sr–N–Sr 91 to 169°) and 1 to 4 Ta. Through its 4 N, Ta shares edges with 5 Sr, and corners with 10 Sr.", "The relaxed crystal is itself among the listed phases, one built by analogy with a form of Sr₅NbN₅.", "No moments survive from a start with parallel spins.", "The band gap is indirect, from the zone-boundary point k = (0.5, 0, 0) to Γ. The least direct gap lies at Γ. Here k is in the reciprocal axes of the conventional cell."]}, "run_times": {"relaxation_and_ground_state": ["The learned potential PET-MAD, first guess at the structure, which DFT may not use (44 atoms): 17 s on 4 vCPUs (AMD EPYC).", "r²SCAN single point, 2 runs (44 atoms): 22 s (12 k-points, spin-polarised) and 22 s (60 k-points) on 16 vCPUs (AMD EPYC).", "r²SCAN single point (44 atoms, 8 k-points): 23 s on 4 vCPUs (AMD EPYC).", "r²SCAN relaxation (44 atoms, 12 k-points, 6 steps): 22 s on 16 vCPUs (AMD EPYC).", "r²SCAN single point with band energies, 2 runs (44 atoms, 12 k-points): 17 s (bands at 16 k-points) and 23 s (bands at 33 k-points) on 16 vCPUs (AMD EPYC).", "r²SCAN+SOC single point with band energies (44 atoms, 8 k-points, bands at 12 k-points): 33 s on 16 vCPUs (AMD EPYC).", "Together these used 40 vCPU-minutes."]}}